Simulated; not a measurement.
{"formula": "Li7AmO6", "space_group": "R3", "property": "relaxed structure and formation energy", "method": {"name": "r²SCAN", "program": "dft", "known_error": "On compounds of Pa to Cm in our tests, with or without rVV10, it missed over 50 measured formation enthalpies by 0.07 to 0.08 eV per atom and 147 volumes by 2.2% on average."}, "notes": ["DFT took every step of the relaxation. No distortion of lower symmetry was looked for, except any that an order of spins or orbitals brings, so the crystal may be unstable against one.", "The values with spin–orbit coupling rest on a further run, with no atom moved and the spins started along c. All the others leave it out. With Pa to Cm we haven't tested the coupling's effect on the formation energy against measurement, and it can differ much between functionals and between programs.", "The hull is built from a list of measured and predicted phases of these elements, in the same method. Most of those were relaxed by a learned potential and then loosely by DFT, which in a few left the potential's cell as it was.", "In our tests the cohesive energies of Th to Cm missed by up to 1 eV per atom.", "The density takes Am's mass number as 243.", "A label such as Li1 counts that element's sites, in the structure's order.", "The formation energy is relative to bcc Li, distorted double hcp Am (antiferromagnetic in r²SCAN, unlike the real metal) and O₂ molecules.", "Our list of phases has no other structure of this formula, so none was compared.", "Nearly all the compounds of Am from which the hull is built are copies of like elements' compounds, so a missing competing phase is likelier than usual.", "A partly filled 5f shell has several states in r²SCAN, and a calculation can end in one that is up to 0.1 eV per atom above the lowest, with another gap and another ranking of the magnetic orders. In our tests against measurement, r²SCAN bound trivalent americium too weakly, by about 0.8 eV for each Am atom, and tetravalent by 0.4. So it can make americium divalent where it really isn't.", "The moments on americium are the spins alone, without the orbital moment, which opposes the spin and is usually as large or larger. The real moments on americium, and their order, may be quite different, or they may vanish.", "Americium has no stable isotope, so this crystal is radioactive.", "r²SCAN can choose the wrong magnetic order, or give one to a crystal that really has none."], "structure": {"cell": {"a": 5.613, "c": 15.301}, "sites": [["Li", "3a", 0, 0, 0], ["Li", "9b", 0.0048, 0.3865, 0.4699], ["Li", "9b", 0.012, 0.7258, 0.5665], ["Am", "3a", 0, 0, 0.3528], ["O", "9b", 0.0424, 0.6766, 0.1052], ["O", "9b", 0.0452, 0.3422, 0.934]], "relaxed_in": "r²SCAN", "before_relaxation": {"source": "a guess, made by putting other elements into another crystal's structure, with its cell estimated from like compounds, by learned potentials and a fit to DFT's volumes", "space_group": "R3", "cell": {"a": 5.692, "c": 15.578}, "sites": [["Li", "3a", 0, 0, 0], ["Li", "9b", 0.0042, 0.3881, 0.4742], ["Li", "9b", 0.0135, 0.7271, 0.5682], ["Am", "3a", 0, 0, 0.3562], ["O", "9b", 0.0422, 0.6764, 0.109], ["O", "9b", 0.0445, 0.3412, 0.9369]]}}, "values": {"formation_energy_eV_per_atom": -2.179, "energy_above_hull_meV_per_atom": 24, "cohesive_energy_eV_per_atom": 4.35, "band_gap_eV": 1.21, "gap_is_direct": false, "least_direct_gap_eV": 1.33, "density_g_per_cm3": 4.63, "volume_Å3_per_atom": 9.94, "magnetic_order": "ferromagnetic", "kind_of_order_is_decided_in_this_method": true, "net_moment_μB_per_formula_unit": 4.0, "formation_energy_with_spin_orbit_eV_per_atom": -2.223, "band_gap_with_spin_orbit_eV": 1.17, "dimensions_of_bonding": 3, "is_polar": true, "nearest_neighbours_Å": {"Li–O": 1.86, "Am–O": 2.12}, "neighbours": {"Li1": "6 O (3 at 2.07 and 3 at 2.52 Å) and 3 Li at 2.51 Å [LiO₆ octahedron, uneven bonds, angles 81 to 98°]", "Li2": "4 O at 1.86 to 2.04 Å [LiO₄, with angles of 91 to 128°]", "Li3": "4 O at 1.94 to 2.01 Å [LiO₄, with angles of 97 to 136°]", "Am": "6 O (3 at 2.12 and 3 at 2.17 Å) [AmO₆ octahedron, angles 86 to 98°]", "O1": "5 Li (4 at 1.86 to 2.04 and 1 at 2.52 Å) and 1 Am at 2.12 Å", "O2": "5 Li at 1.94 to 2.07 Å and 1 Am at 2.17 Å"}, "shortest_distances_of_other_pairs_Å": {"Li–Li": 2.37, "Li–Am": 2.77}, "lowest_mixture_of_other_formulas": [{"formula": "Li3AmO4", "space_group": "I4/mmm", "share_of_atoms": 0.571, "formation_energy_eV_per_atom": -2.369, "structure_is_by_analogy": true}, {"formula": "Li2O", "space_group": "Fm-3m", "share_of_atoms": 0.429, "formation_energy_eV_per_atom": -1.982, "structure_is_from": "the Materials Project"}], "energy_above_that_mixture_meV_per_atom": 24}, "notes_on_the_results": {"notes": ["Through its 6 O, Li1 shares edges with 6 Li and 3 Am, and corners with 12 Li (Li–O–Li 117 to 155°). Through their 4 O, Li2 and Li3 each share edges with 4 Li and 1 Am, and corners with 8 Li (Li–O–Li 88 to 155°) and 2 Am. Through its 6 O, Am shares edges with 9 Li, and corners with 12 Li.", "The relaxed crystal is itself among the listed phases, one built by analogy with a form of Li₇UO₆.", "The band gap is indirect, from a point near k = (0.1, 0.04, 0.26) to the zone-boundary point k = (0, 0, 1.5). Both edges of the gap belong to the majority spin. The least direct gap within one spin lies at the zone-boundary point k = (0, 0, 1.5). r²SCAN puts the filled 5f levels of americium too high and the empty ones too low, so the real gap may be much wider than r²SCAN's, as it was by 1.5 to 2 eV in our tests of three dioxides. Here k is in the reciprocal axes of the conventional cell."]}, "run_times": {"relaxation_and_ground_state": ["r²SCAN single point, 4 runs (spin-polarised): from 13 s (14 atoms, 50 k-points, light settings) to 23 s (14 atoms, 4×4×4 k-mesh) on 4 vCPUs (Intel Xeon), summing to 73 s.", "r²SCAN single point, 7 runs (spin-polarised): from 14 s (14 atoms, 320 k-points) to 5.1 min (56 atoms, 100 k-points) on 16 vCPUs, summing to 7.9 min.", "r²SCAN relaxation (14 atoms, 4×4×4 k-mesh, spin-polarised, 8 steps): 33 s on 16 vCPUs (Intel Xeon).", "r²SCAN single point with band energies, 3 runs (14 atoms, 400 k-points, spin-polarised): from 13 s (bands at 46 k-points) to 24 s (bands at 45 k-points) on 16 vCPUs, summing to 61 s.", "r²SCAN single point with band energies (14 atoms, 50 k-points, bands at 16 k-points, spin-polarised): 35 s on 4 vCPUs (Intel Xeon).", "r²SCAN+SOC single point with band energies (14 atoms, 50 k-points, bands at 16 k-points): 39 s on 16 vCPUs (Intel Xeon).", "Together these used 2.8 vCPU-hours."]}}